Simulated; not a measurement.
{"material": "AlN with Nd on 8.33% of the cation sites, stress-free", "wanted": "its permittivity, stiffness and piezoelectric constants", "series": ["AlN with 4 X on cation sites, in a cell of 48 formula units, stress-free: the element X changes", "AlN with n Nd on cation sites, in a cell of 48 formula units, stress-free: the number n changes"], "method": "Plane-wave PAW DFT in our DFT code, at 0 K, in a neutral periodic cell of 48 formula units, Al44Nd4N48, with a smooth cutoff centred at 570 eV (510 in HSE06). Structures were searched with the learned potential PET-MAD, and relaxed on the forces of r²SCAN+rVV10. The cations are in one fixed quasi-random arrangement. The cell's a and c are relaxed, and it keeps its hexagonal shape. The 4f shell of Nd is held in the core. Values in r²SCAN, PBEsol, LDA and HSE06 are each relaxed again in that functional, on its own lattice. Gaps are between the last filled and the first empty level on four k-points that include Γ, after a search for lower electronic states. Optical permittivities and Born charges are by perturbation theory, on k-points that our DFT code refines. The ions' harmonic response, the stiffness and the Berry phases are by finite differences on the k-point (¼, ¼, ¼), and in HSE06 on those four points.", "definitions": "Permittivities are relative and at fixed strain, stiffnesses are at fixed field, and piezoelectric constants are the proper ones. All are those of one domain, with no part from moving walls, hopping defects or a change of phase. Axis 3 is c, from a cation to the anion that it bonds along c, and the tensors are averaged about it. d33f = e33/C33 and e31f = e31 − e33·C13/C33 are a clamped film's, kt² = e33²/(e33² + ε₀·ε33·C33), and the sound speed is the longitudinal one at open circuit. The effective polar frequency is that at which one vibration with all the Born charges' strength would give the ions' part of the permittivity. The shifts are means along axis 3, for a field or a strain along it, and linearity is tested only there. Coordinations are Hoppe's effective ones.", "known_errors": ["Mean errors of r²SCAN+rVV10 against measurements at room temperature, with marks that were set beforehand: undoped wurtzites' stiffness, 5% on 15 values (mark 10%); undoped wurtzites' piezoelectric constants, 17% on 6 values (mark 20%); undoped wurtzites' static permittivity, 8% on 5 values (mark 15%); AlScN's stiffness, 5% on 14 values (mark 10%) and 8% on 6 changes with doping (mark 50%); AlScN's piezoelectric constants e, 10% on 11 values (mark 20%) and 22% on 2 changes with doping (mark 50%); AlScN's piezoelectric constants d, 13% on 7 values (mark 30%); d33 in wurtzite alloys other than AlScN, 57% on 4 values (mark 30%), which misses; their gain in d33, 37% on 6 changes with doping (mark 50%); AlN alloys' coupling, 36% on 7 values (mark 30%) and 65% on 2 changes with doping (mark 50%), which misses; AlN alloys' sound speed, 6% on 5 values (mark 7%) and 20% on 3 changes with doping (mark 50%); AlN alloys' static permittivity, 19% on 8 values (mark 20%); wurtzites' optical permittivity, 12% on 11 values (mark 10%) and 37% on 5 changes with doping (mark 50%), which misses.", "For AlN and its alloys alone, the sizes were off by these amounts: static permittivity −35 to +15% (9 values); constants e −13 to +24% (14 values); constants d −22 to +28% (9 values); coupling −4 to +94% (7 values); stiffness −16 to +14% (19 values); optical permittivity −6 to −3% (3 values).", "Most alloys' measured values are films' or resonators', and laboratories differ by up to about half, so that error may not all be the method's. Strained films, GaN's piezoelectric constants and hosts other than AlN, GaN and ZnO weren't checked against measurements.", "Against denser k-meshes, in three alloys, the semilocal permittivities, stiffnesses and e33 moved by 0.2% at most, and the shears' e by under 2%.", "In 8 polar cells VASP, along our DFT code's patterns of shifts, differed on average by 12.6% in the ions' part of ε33, 1.2% in e33 and 0.3% in C33.", "In 12 nitride alloys, the standard deviation between two or three quasi-random arrangements was 0 to 8% in e33, 1 to 12% in d33f and 0 to 5% in ε33."], "phases": {"wurtzite": {"static_permittivity_33": {"r²SCAN+rVV10": 10.64, "r²SCAN": 10.67, "PBEsol": 11.34, "LDA": 11.06, "HSE06": 10.57}, "static_permittivity_11": {"r²SCAN+rVV10": 8.92, "r²SCAN": 8.94, "PBEsol": 9.45, "LDA": 9.25, "HSE06": 8.8}, "optical_permittivity_33": {"r²SCAN+rVV10": 4.76, "r²SCAN": 4.74, "PBEsol": 5.2, "LDA": 5.1, "HSE06": 4.63}, "optical_permittivity_11": {"r²SCAN+rVV10": 4.62, "r²SCAN": 4.6, "PBEsol": 5.03, "LDA": 4.95, "HSE06": 4.49}, "e33_C_per_m2": {"r²SCAN+rVV10": 1.52, "r²SCAN": 1.47, "PBEsol": 1.63, "LDA": 1.69, "HSE06": 1.55}, "e31_C_per_m2": {"r²SCAN+rVV10": -0.6, "r²SCAN": -0.58, "PBEsol": -0.65, "LDA": -0.67, "HSE06": -0.62}, "e15_C_per_m2": {"r²SCAN+rVV10": -0.38, "r²SCAN": -0.36, "PBEsol": -0.4, "LDA": -0.43, "HSE06": -0.38}, "d33_pm_per_V": {"r²SCAN+rVV10": 6.2, "r²SCAN": 6.0, "PBEsol": 7.6, "LDA": 7.5, "HSE06": 6.5}, "d31_pm_per_V": {"r²SCAN+rVV10": -2.7, "r²SCAN": -2.6, "PBEsol": -3.3, "LDA": -3.3, "HSE06": -2.8}, "d15_pm_per_V": {"r²SCAN+rVV10": -3.8, "r²SCAN": -3.6, "PBEsol": -4.3, "LDA": -4.4, "HSE06": -3.7}, "d33f_pm_per_V": {"r²SCAN+rVV10": 4.47, "r²SCAN": 4.34, "PBEsol": 5.25, "LDA": 5.18, "HSE06": 4.64}, "e31f_C_per_m2": {"r²SCAN+rVV10": -1.1, "r²SCAN": -1.05, "PBEsol": -1.23, "LDA": -1.28, "HSE06": -1.14}, "thickness_coupling_kt2_percent": {"r²SCAN+rVV10": 6.7, "r²SCAN": 6.3, "PBEsol": 7.9, "LDA": 8.2, "HSE06": 7.2}, "C33_GPa": {"r²SCAN+rVV10": 339, "r²SCAN": 338, "PBEsol": 311, "LDA": 326, "HSE06": 335}, "C11_GPa": {"r²SCAN+rVV10": 346, "r²SCAN": 345, "PBEsol": 322, "LDA": 338, "HSE06": 346}, "C12_GPa": {"r²SCAN+rVV10": 138, "r²SCAN": 135, "PBEsol": 133, "LDA": 141, "HSE06": 137}, "C13_GPa": {"r²SCAN+rVV10": 111, "r²SCAN": 109, "PBEsol": 111, "LDA": 117, "HSE06": 113}, "C44_GPa": {"r²SCAN+rVV10": 102, "r²SCAN": 103, "PBEsol": 93, "LDA": 97, "HSE06": 103}, "sound_speed_along_c_km_per_s": {"r²SCAN+rVV10": 9.76, "r²SCAN": 9.74, "PBEsol": 9.43, "LDA": 9.56, "HSE06": 9.72}, "gap_eV": {"r²SCAN+rVV10": 3.81, "r²SCAN": 3.83, "PBEsol": 3.16, "LDA": 3.35, "HSE06": 4.58}, "lattice_constants_A": {"r²SCAN+rVV10": [3.175, 5.058], "r²SCAN": [3.179, 5.066], "PBEsol": [3.182, 5.06], "LDA": [3.157, 5.021], "HSE06": [3.177, 5.051]}, "what_explains_them_in_r²SCAN+rVV10": {"c_over_a": 1.593, "mean_u": 0.3832, "least_and_most_buckling_of_a_column_A": [0.38, 0.67], "volume_per_cation_site_A3": 22.07, "density_g_per_cm3": 3.819, "by_element": {"Al": {"coordination": 4.0, "bond_A": 1.902, "bader_charge_e": 2.49, "born_charge_11_33_e": [2.57, 2.72], "shift_against_N_pm_per_MV_per_cm": 0.24, "shift_against_N_pm_per_percent_of_strain": 0.87}, "Nd": {"coordination": 4.1, "bond_A": 2.271, "bader_charge_e": 1.85, "born_charge_11_33_e": [3.43, 3.53], "shift_against_N_pm_per_MV_per_cm": 0.33, "shift_against_N_pm_per_percent_of_strain": 2.23}, "N": {"coordination": 3.8, "bond_A": 1.907, "bader_charge_e": -2.44, "born_charge_11_33_e": [-2.64, -2.78]}}, "largest_shear_stress_that_the_held_shape_leaves_GPa": 0.8, "effective_polar_frequency_11_33_per_cm": [616, 556], "ions'_part_of_the_permittivity_33": {"linear": 5.87, "between fields of ±1 MV/cm": 5.86}, "with_the_ions_clamped": {"e33_C_per_m2": -0.51, "C33_GPa": 436}, "ions'_part_of_e33_C_per_m2": {"linear": 2.03, "between strains of ±0.5%": 2.03}}}}, "changes": {"from": "AlN, stress-free", "the wurtzite phase's static permittivity along c": {"r²SCAN+rVV10": 1.49, "r²SCAN": 1.5, "PBEsol": 1.55, "LDA": 1.53, "HSE06": 1.42, "methods_agree_on_the_sign": "yes"}, "the wurtzite phase's e33, in C/m²": {"r²SCAN+rVV10": 0.01, "r²SCAN": 0.01, "PBEsol": 0.04, "LDA": 0.05, "HSE06": 0.02, "methods_agree_on_the_sign": "too close to tell"}, "the wurtzite phase's d33 with its plane clamped, in pm/V": {"r²SCAN+rVV10": 0.55, "r²SCAN": 0.53, "PBEsol": 0.77, "LDA": 0.75, "HSE06": 0.62, "methods_agree_on_the_sign": "yes"}, "the wurtzite phase's thickness coupling kt², in %": {"r²SCAN+rVV10": -0.1, "r²SCAN": -0.1, "PBEsol": 0.3, "LDA": 0.3, "HSE06": 0.1, "methods_agree_on_the_sign": "too close to tell"}, "the wurtzite phase's C33, in GPa": {"r²SCAN+rVV10": -45, "r²SCAN": -46, "PBEsol": -43, "LDA": -45, "HSE06": -46, "methods_agree_on_the_sign": "yes"}}, "r²SCAN+rVV10_structure_of_the_wurtzite_phase": {"cell_A": [[9.524, 0.0, 0.0], [0.0, 10.997, 0.0], [0.0, 0.0, 10.116]], "fractional_positions": {"Al": "0.9980 0.0032 0.0002; 0.1639 0.2510 0.9987; 0.0018 0.1673 0.2499; 0.1552 0.4150 0.2445; 0.9924 0.9988 0.4997; 0.1575 0.2529 0.4982; 0.9993 0.1669 0.7486; 0.1593 0.4187 0.7574; 0.9970 0.5013 0.0001; 0.1630 0.7498 0.0018; 0.0037 0.6684 0.2494; 0.1577 0.9165 0.2432; 0.9912 0.4976 0.5010; 0.1569 0.7556 0.4991; 0.0018 0.6649 0.7501; 0.1598 0.9152 0.7599; 0.3316 0.0006 0.0004; 0.5010 0.2454 0.0099; 0.3284 0.1745 0.2446; 0.5098 0.4059 0.2440; 0.5092 0.2431 0.4895; 0.3296 0.1584 0.7563; 0.3293 0.5035 0.0123; 0.4947 0.7535 0.9927; 0.3268 0.6827 0.2468; 0.5017 0.9218 0.2405; 0.5072 0.7551 0.5106; 0.3245 0.6735 0.7562; 0.5014 0.9168 0.7596; 0.6697 0.0012 0.9985; 0.8339 0.2491 0.9990; 0.6724 0.1621 0.2490; 0.8379 0.4091 0.2513; 0.6773 0.9945 0.4976; 0.8335 0.2476 0.4985; 0.6681 0.1553 0.7455; 0.8404 0.4147 0.7517; 0.6712 0.4961 0.0042; 0.8405 0.7545 0.9943; 0.8414 0.9220 0.2483; 0.6817 0.4968 0.5069; 0.8374 0.7504 0.5103; 0.6731 0.6699 0.7499; 0.8368 0.9174 0.7509", "Nd": "0.3357 0.0004 0.4941; 0.4992 0.4055 0.7537; 0.3307 0.5024 0.4805; 0.6653 0.6730 0.2504", "N": "0.0003 0.0073 0.1869; 0.1627 0.2520 0.1848; 0.9980 0.1624 0.4412; 0.1316 0.4058 0.4276; 0.0004 0.0017 0.6908; 0.1679 0.2509 0.6921; 0.9996 0.1676 0.9374; 0.1645 0.4177 0.9477; 0.9949 0.5031 0.1877; 0.1619 0.7510 0.1877; 0.9972 0.6624 0.4419; 0.1359 0.9093 0.4278; 0.9997 0.4988 0.6912; 0.1615 0.7549 0.6906; 0.0013 0.6651 0.9377; 0.1622 0.9164 0.9488; 0.3289 0.0052 0.1978; 0.5033 0.2402 0.1941; 0.3294 0.1999 0.4273; 0.5353 0.4042 0.4373; 0.3280 0.9923 0.7217; 0.4968 0.2106 0.6733; 0.3332 0.1697 0.9452; 0.4960 0.4158 0.9773; 0.3321 0.5039 0.2086; 0.4732 0.7671 0.1728; 0.3345 0.7061 0.4337; 0.5337 0.9040 0.4249; 0.3079 0.5138 0.7054; 0.4977 0.7512 0.7010; 0.3288 0.6679 0.9441; 0.5025 0.9210 0.9450; 0.6722 0.9993 0.1858; 0.8369 0.2457 0.1893; 0.6740 0.1579 0.4371; 0.8352 0.4121 0.4403; 0.6695 0.9913 0.6892; 0.8309 0.2481 0.6895; 0.6657 0.1680 0.9374; 0.8348 0.4141 0.9395; 0.6748 0.4768 0.1859; 0.8613 0.7658 0.1787; 0.6697 0.6643 0.4762; 0.8360 0.9117 0.4396; 0.6917 0.5084 0.6924; 0.8401 0.7535 0.6981; 0.6678 0.6669 0.9475; 0.8346 0.9204 0.9377"}}, "run_times": ["one phase's search with PET-MAD, and its r²SCAN+rVV10 relaxations in our DFT code, 2 runs (96 atoms): 91 to 139 s each on 8 vCPUs (AMD EPYC).", "r²SCAN+rVV10 relaxations and responses to fields and strains, for 1 phase, in our DFT code (96 atoms): 1,571 s on 16 vCPUs (Intel Xeon Platinum 8259CL).", "the phases relaxed again in r²SCAN, in our DFT code, with steps from PET-MAD (96 atoms): 39 s on 8 vCPUs (AMD EPYC).", "r²SCAN relaxations and responses to fields and strains, for 1 phase, in our DFT code (96 atoms): 609 s on 16 vCPUs (Intel Xeon 6975P-C).", "the phases relaxed again in PBEsol, in our DFT code, with steps from PET-MAD (96 atoms): 59 s on 8 vCPUs (Intel Xeon).", "PBEsol relaxations and responses to fields and strains, for 1 phase, in our DFT code (96 atoms): 246 s on 16 vCPUs (AMD EPYC 9R45).", "the phases relaxed again in LDA, in our DFT code, with steps from PET-MAD (96 atoms): 32 s on 8 vCPUs (AMD EPYC).", "LDA relaxations and responses to fields and strains, for 1 phase, in our DFT code (96 atoms): 335 s on 16 vCPUs (Intel Xeon 6975P-C).", "HSE06 relaxations and responses to fields and strains, for 1 phase, in our DFT code (96 atoms): 121 s on one H100."]}